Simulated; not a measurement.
{"reaction": "Sc(iPr)3 → ScH(iPr)2 + propene", "what": "β-Hydride elimination from iPr in triisopropylscandium, in the gas", "ligands": {"iPr": "isopropyl"}, "about": "Each species is calculated as one uncharged molecule in vacuum, in its lowest form found, whatever its form in a real solid, liquid or vapour. Molecules are chosen to fill series, and some have never been made.", "series": ["β-Hydride elimination from iPr in M(iPr)3, in the gas", "β-Hydride elimination from X in ScX3, in the gas"], "method": {"program": "The DFT code, in Gaussian basis sets, with all electrons and scalar relativity (X2C).", "structures": "Shapes, conformers and spins were searched with the learned potential OrbMol-v2. The lowest few of each spin were then relaxed in PBE0-D3(BJ), which also gave the harmonic vibrations. That used x2c-TZVPPall on C and H, and the energies' basis on other atoms.", "energies": "Single points on those structures, each with a search for lower electronic states, in x2c-TZVPPall (quadruple zeta from K on) with added diffuse functions, and with no counterpoise correction. Open shells are unrestricted, and so is a singlet where that lowers it. Each species has the spin that is lowest in ωB97M-V, which is the main method. ωB97M(2) is a double hybrid.", "CCSD(T)": "On restricted Hartree–Fock orbitals, in x2c-TZVPPall, plus MP2's change on going to x2c-QZVPPall with added diffuse functions. Hf to Hg instead have cc-pwCVTZ-PP and cc-pwCVQZ-PP, with core potentials. The valence is correlated, with any shells just under it, and the rest is frozen. It isn't extrapolated to a complete basis.", "thermal_terms": "An ideal gas at 1 bar, of rigid rotors with PBE0-D3(BJ)'s unscaled harmonic vibrations. The entropy of modes under about 100 cm⁻¹ is damped by Grimme's formula. Only one conformer counts, so entropies and free energies of floppy molecules are rough. All the methods share these terms, and the spin–orbit shift.", "charges_and_bond_orders": "Intrinsic charges and spin populations come from the DFT code's own form of intrinsic atomic orbitals, and bond orders are Wiberg–Mayer indices in similar orbitals.", "spin_orbit_coupling": "Only degenerate radicals' first-order lowering is counted, from their PBE0 orbitals, or for a free atom from the DFT code's built-in PBE atom."}, "check_against_measurements": "This kind of step is unchecked, as the check had no such case. On 16 measured enthalpies of reductive elimination (of H2, CH4, SiH4 or a halogen, mostly from groups 13 and 14), ωB97M-V is off by a mean of 11 kJ/mol (3.7%), and passes the marks that were set beforehand.", "check_of_the_search": "Of 139 random reactions that were searched again, with 2.5 times the effort and other random starts, 0 of 263 species and 2 of 32 saddles came out over 4 kJ/mol lower. The largest fall in a barrier was 41 kJ/mol (13%). The reaction enthalpies moved by a mean of 0.1 kJ/mol (0.04%). That leaves out 1 whose repeat hadn't ended.", "products_less_reactants": {"enthalpy_at_298_K_kJ_per_mol": {"ωB97M-V": 96.6, "PBE0-D3(BJ)": 108.7, "r²SCAN-D4": 104.3, "ωB97M(2)": 100.5, "CCSD(T)": 102.6}, "agreement": "The 5 values agree on its sign. They span 12 kJ/mol, or 13% of ωB97M-V's.", "its_parts_kJ_per_mol": {"ωB97M-V electronic energy": 113.3, "spin–orbit shift": 0.0, "PBE0-D3(BJ) zero-point energy": -16.6, "heating to 298 K": -0.1}, "PBE0-D3(BJ)_entropy_at_298_K_J_per_mol_K": 158, "ωB97M-V_Gibbs_energy_at_1_bar_kJ_per_mol": {"298 K": 50, "500 K": 15, "700 K": -20}, "D3(BJ)_dispersion's_part_of_PBE0's_value_kJ_per_mol": 19.1}, "barrier": {"path": "One step, in the reactant's spin, in which a hydrogen moves from the ligand's β carbon to the centre, through a four-membered ring. No other mechanism was searched, and one may be faster.", "search": "It's the lowest found in 32 tries with the learned potential OrbMol-v2, refined in PBE0-D3(BJ). Only the potential's own saddle, which lies close by, was followed downhill to both sides.", "check_against_measurements": "This reaction counts as unchecked, as the check had too few cases like it. A check on 9 measured activation energies (of β-hydride elimination from alkyls of B, Al and Ga, and of the decay of SiH4, Si2H6 and GeH4) missed its marks, as only 5 gave a saddle in PBE0. With ωB97M-V added for such saddles, 9 of the same cases give one, and ωB97M-V is off by a mean of 10 kJ/mol (6.3%), and most on Si2H6, whose saddle lies under its products. Its changes between like molecules are 83% off, and too few are clear for a verdict.", "notes": ["In enthalpy the saddle lies below the separate products, so parting those takes more than this barrier."], "from_the_separate_reactants_to_the_saddle_without_tunnelling": {"enthalpy_at_298_K_kJ_per_mol": {"ωB97M-V": 68.8, "PBE0-D3(BJ)": 68.8, "r²SCAN-D4": 62.6, "ωB97M(2)": 70.2, "CCSD(T)": 68.1}, "agreement": "The 5 values agree on its sign. They span 8 kJ/mol, or 11% of ωB97M-V's.", "its_parts_kJ_per_mol": {"ωB97M-V electronic energy": 81.2, "spin–orbit shift": 0.0, "PBE0-D3(BJ) zero-point energy": -10.8, "heating to 298 K": -1.6}, "PBE0-D3(BJ)_entropy_at_298_K_J_per_mol_K": -12, "ωB97M-V_Gibbs_energy_at_1_bar_kJ_per_mol": {"298 K": 72, "500 K": 74, "700 K": 77}, "D3(BJ)_dispersion's_part_of_PBE0's_value_kJ_per_mol": -1.4}, "saddle_in_PBE0-D3(BJ)": {"imaginary_wavenumber_cm⁻¹": 306, "breaking": [{"bond": "C–H", "length_Å": 1.938, "order": 0.24}, {"bond": "Sc–C", "length_Å": 2.376, "order": 0.28}], "forming": [{"bond": "Sc–H", "length_Å": 1.885, "order": 0.56}], "moving_hydrogen's_intrinsic_charge_e": -0.3, "centre's_intrinsic_charge_e": 1.18, "atoms_Å": "Sc 0.000 0.000 0.000; C -0.757 0.955 2.201; C 0.541 0.179 2.113; C 1.751 1.085 2.229; H -1.028 1.475 1.236; H -0.737 1.804 2.894; H -1.609 0.323 2.458; H 0.567 -0.640 2.831; H 2.683 0.516 2.245; H 1.824 1.790 1.385; H 1.735 1.717 3.129; C -2.571 -1.755 0.437; C -1.363 -1.662 -0.485; C -0.503 -2.918 -0.375; H -3.195 -2.637 0.229; H -3.223 -0.880 0.359; H -2.269 -1.840 1.487; H -1.716 -1.562 -1.522; H -0.043 -3.009 0.618; H 0.311 -2.941 -1.109; H -1.078 -3.843 -0.525; C 1.191 1.130 -1.992; C 1.549 -0.168 -1.794; C 2.498 -0.631 -0.739; H 0.560 1.410 -2.823; H 1.737 1.943 -1.529; H -0.281 1.660 -0.849; H 1.067 -0.934 -2.396; H 3.072 -1.497 -1.069; H 2.012 -0.983 0.209; H 3.185 0.157 -0.430"}}, "rates": {"method": "Transition-state theory for this one path, with no tunnelling or recrossing. It's capped where the step or its reverse would outrun the collisions of hard spheres 5 Å across. It's the forward rate alone, in the high-pressure limit, so a small molecule at a reactor's pressure can be far slower, and a surface far faster. The rates aren't checked against measurements, and an error of 10 kJ/mol changes one 8-fold at 300 °C. The methods share their entropies, whose error can be tenfold too, and isn't in the spread.", "200 °C": {"log10_of_the_rate_per_s": {"ωB97M-V": 4.8, "PBE0-D3(BJ)": 4.8, "r²SCAN-D4": 5.5, "ωB97M(2)": 4.7, "CCSD(T)": 4.9}, "spread_across_methods_in_powers_of_ten": 0.8, "in_ωB97M-V": {"set_by": "the saddle", "ΔH_kJ_per_mol": 68, "log10_of_the_prefactor_of_exp(−ΔH/RT)_per_s": 12.3}}, "300 °C": {"log10_of_the_rate_per_s": {"ωB97M-V": 6.2, "PBE0-D3(BJ)": 6.2, "r²SCAN-D4": 6.8, "ωB97M(2)": 6.1, "CCSD(T)": 6.3}, "spread_across_methods_in_powers_of_ten": 0.7, "in_ωB97M-V": {"set_by": "the saddle", "ΔH_kJ_per_mol": 68, "log10_of_the_prefactor_of_exp(−ΔH/RT)_per_s": 12.4}}, "400 °C": {"log10_of_the_rate_per_s": {"ωB97M-V": 7.2, "PBE0-D3(BJ)": 7.2, "r²SCAN-D4": 7.7, "ωB97M(2)": 7.1, "CCSD(T)": 7.3}, "spread_across_methods_in_powers_of_ten": 0.6, "in_ωB97M-V": {"set_by": "the saddle", "ΔH_kJ_per_mol": 68, "log10_of_the_prefactor_of_exp(−ΔH/RT)_per_s": 12.5}}}, "species": [{"species": "Sc(iPr)3", "name": "triisopropylscandium", "formula": "C9H21Sc", "spin": "singlet", "starts_relaxed": {"by the learned potential": 32, "by DFT, until clearly higher": 2}, "in_PBE0-D3(BJ)": {"bonds_to_the_centre": [{"ligand": "iPr", "count": 3, "distances_Å": {"Sc–C": 2.183}, "bond_order": 0.7, "relaxed_force_constant_N_per_m": 162, "ligand's_intrinsic_charge_e": -0.43}], "angles_degrees": {"C–Sc–C": [118, 119, 122]}, "centre's_charge_e": {"intrinsic": 1.26, "Bader": 1.81}, "dipole_moment_D": 0.89, "highest_filled_level_eV": -5.6, "orbital_gap_eV": 4.92, "zero_point_energy_kJ_per_mol": 716.2, "entropy_at_298_K_J_per_mol_K": 536, "strongest_harmonic_infrared_bands_[cm⁻¹,km/mol]": [[522, 99], [2739, 97], [2972, 277], [3001, 103], [3012, 171]], "atoms_Å": "Sc 0.000 0.000 0.000; C -0.821 -0.705 2.877; C 0.114 0.256 2.165; C -0.553 1.598 1.909; H -1.705 -0.944 2.270; H -1.210 -0.305 3.826; H -0.326 -1.652 3.102; H 1.045 0.395 2.716; H 0.161 2.399 1.697; H -1.268 1.576 1.042; H -1.204 1.945 2.721; C -0.740 -2.366 -0.457; C -1.650 -1.189 -0.789; C -1.817 -1.020 -2.289; H -0.892 -3.249 -1.089; H -0.828 -2.686 0.585; H 0.345 -2.141 -0.632; H -2.612 -1.306 -0.288; H -0.862 -0.805 -2.787; H -2.493 -0.195 -2.528; H -2.213 -1.919 -2.783; C 0.825 1.653 -1.787; C 1.671 0.486 -1.308; C 2.789 0.932 -0.384; H 0.275 1.424 -2.702; H 1.384 2.584 -1.947; H 0.040 1.987 -1.053; H 2.038 -0.092 -2.154; H 3.418 1.725 -0.815; H 3.445 0.100 -0.118; H 2.411 1.338 0.567"}}, {"species": "ScH(iPr)2", "name": "hydridodiisopropylscandium", "formula": "C6H15Sc", "spin": "singlet", "starts_relaxed": {"by the learned potential": 32, "by DFT, until clearly higher": 3}, "in_PBE0-D3(BJ)": {"bonds_to_the_centre": [{"ligand": "H", "count": 1, "distances_Å": {"Sc–H": 1.861}, "bond_order": 0.69, "relaxed_force_constant_N_per_m": 122, "ligand's_intrinsic_charge_e": -0.46}, {"ligand": "iPr", "count": 2, "distances_Å": {"Sc–C": 2.135}, "bond_order": 0.69, "relaxed_force_constant_N_per_m": 194, "ligand's_intrinsic_charge_e": -0.36}], "angles_degrees": {"C–Sc–C": [124], "C–Sc–H": [118]}, "centre's_charge_e": {"intrinsic": 1.19, "Bader": 1.78}, "dipole_moment_D": 1.85, "highest_filled_level_eV": -5.76, "orbital_gap_eV": 4.77, "zero_point_energy_kJ_per_mol": 490.2, "entropy_at_298_K_J_per_mol_K": 430, "strongest_harmonic_infrared_bands_[cm⁻¹,km/mol]": [[251, 183], [601, 212], [1461, 364], [2777, 138], [3003, 282]], "atoms_Å": "Sc 0.000 0.000 0.000; H -1.194 -0.288 1.397; C 1.671 -1.879 0.643; C 1.096 -1.676 -0.739; C -0.196 -2.424 -0.973; H 2.703 -1.529 0.709; H 1.634 -2.912 1.012; H 1.102 -1.335 1.445; H 1.821 -1.775 -1.540; H -0.203 -3.459 -0.605; H -0.469 -2.438 -2.030; H -1.067 -1.980 -0.425; C -1.283 2.063 -0.982; C 0.208 1.989 -0.748; C 0.626 2.440 0.632; H -1.762 2.980 -0.615; H -1.854 1.270 -0.432; H -1.532 1.948 -2.038; H 0.808 2.405 -1.551; H 0.366 1.701 1.438; H 0.124 3.346 0.995; H 1.704 2.597 0.698"}}, {"species": "propene", "name": "propene", "formula": "C3H6", "smiles": "C=CC", "spin": "singlet"}], "run_times": ["search over shapes, conformers and spins, with the learned potential OrbMol-v2, 3 runs (9 to 31 atoms): 18 to 280 s each on 4 vCPUs (AMD EPYC).", "PBE0-D3(BJ) relaxations and vibrations, in the DFT code (31 atoms): 317 s on 16 vCPUs (Intel Xeon).", "single points in four functionals, with PBE0's charges and bond orders, in the DFT code, 2 runs (31 atoms): 152 to 158 s each on 16 vCPUs (AMD EPYC).", "PBE0-D3(BJ) relaxations and vibrations, in the DFT code (22 atoms): 422 s on 8 vCPUs (AMD EPYC).", "single points in four functionals, with PBE0's charges and bond orders, in the DFT code (22 atoms): 140 s on 8 vCPUs (AMD EPYC).", "PBE0-D3(BJ) relaxations and vibrations, in the DFT code (9 atoms): 12 s on 4 vCPUs (AMD EPYC).", "single points in four functionals, with PBE0's charges and bond orders, in the DFT code (9 atoms): 27 s on 4 vCPUs (AMD EPYC).", "CCSD(T) in a triple-zeta basis, and MP2 in a quadruple-zeta one, in the DFT code, 2 runs (31 atoms): 45 to 48 s each on one H200.", "CCSD(T) in a triple-zeta basis, and MP2 in a quadruple-zeta one, in the DFT code (22 atoms): 233 s on 32 vCPUs (AMD EPYC).", "CCSD(T) in a triple-zeta basis, and MP2 in a quadruple-zeta one, in the DFT code (9 atoms): 7 s on 8 vCPUs (AMD EPYC).", "search for the saddle point, with the learned potential OrbMol-v2 (31 atoms): 938 s on 4 vCPUs (AMD EPYC).", "PBE0-D3(BJ) saddle search and vibrations, in the DFT code (31 atoms): 186 s on 16 vCPUs (AMD EPYC)."]}